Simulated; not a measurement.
{"formula": "AgCrHfS4", "space_group": "Imma", "property": "orbital make-up of the electronic states", "method": {"name": "r²SCAN, with Löwdin's projections of the states", "program": "our DFT code", "known_error": "In our tests on 61 crystals, our DFT code and VASP agreed within 0.05 eV on a centre and 1 point on a share nine times in ten, but another choice of orbitals often changes a share by 10 to 60% of itself, and typically moves a centre by 0.1 eV, or by 0.3 for an early metal's d and 0.7 for a metal's p."}, "notes": ["Our DFT code projects the states on free atoms' orbitals, made orthogonal by Löwdin's method, and our own script averages over energy, so counts and shares are approximate.", "A shell's centre is the mean energy of the middle 80% of its filled states, over all its element's atoms, and its marks are the means around their 10% and 90% points. Its count includes its share of the bonds, so a formally empty shell has one too.", "The shares of the highest filled and the lowest empty state are means over any states that are degenerate with them. Those within 0.3 eV can differ, since a flatter band nearby can outweigh that state.", "The rest of the states lies in shells that aren't named, such as most elements' outer s, or in no orbital, as between the atoms. Most metals' empty p shells aren't projected on, so their neighbours' counts and shares take in part of that weight.", "These states are calculated without spin–orbit coupling, which would split Hf 5d.", "The remaining notes are on the crystal's structure and ground state.", "r²SCAN can choose the wrong magnetic order, or give one to a crystal that really has none."], "caution": "The crystal's structure or ground state is in some doubt; see the notes after the results.", "values": {"filled_shells": {"Ag 4d": {"electrons_per_atom": 9.8, "centre_eV": -3.34, "lower_mark_eV": -4.8, "upper_mark_eV": -1.4}, "Cr 3d": {"electrons_per_atom": 4.7, "centre_eV": -2.31, "lower_mark_eV": -5.2, "upper_mark_eV": -0.9}, "Hf 5d": {"electrons_per_atom": 2.5, "centre_eV": null, "lower_mark_eV": null, "upper_mark_eV": -1.5}, "S 3p": {"electrons_per_atom": 4.7, "centre_eV": -3.17, "lower_mark_eV": -5.1, "upper_mark_eV": -1.0}}, "shares_within_0.3_eV_of_the_valence_band_top_percent": {"S 3p": 73, "Ag 4d": 17, "Cr 3d": 5, "Hf 5d": 2, "the rest": 3}, "shares_within_0.3_eV_of_the_conduction_band_bottom_percent": {"Hf 5d": 49, "Cr 3d": 30, "S 3p": 13, "Ag 4d": 1, "the rest": 8}, "shares_of_the_highest_filled_state_percent": {"S 3p": 79, "Ag 4d": 19, "the rest": 2}, "shares_of_the_lowest_empty_state_percent": {"Hf 5d": 56, "Cr 3d": 20, "S 3p": 9, "Ag 4d": 1, "the rest": 14}}, "structure": {"cell": {"a": 7.366, "b": 7.474, "c": 10.364}, "sites": [["Ag", "4e", 0, 0.25, 0.6372], ["Cr", "4c", 0.25, 0.25, 0.25], ["Hf", "4a", 0, 0, 0], ["S", "8h", 0, 0.0351, 0.2439], ["S", "8i", 0.235, 0.25, 0.0131]], "relaxed_in": "r²SCAN", "starting_structure": "a calculated one from the Materials Project"}, "ground_state": {"method": "r²SCAN", "program": "our DFT code", "energy_above_hull_meV_per_atom": 3, "magnetic_order": "antiferromagnetic"}, "notes_on_the_results": {"notes": ["Part of Hf 5d lies far down, among the s bands, which pull its lower mark down to −12.3 eV, and can pull its centre too, which comes out at −4.38 eV, so neither is given as a value.", "Energies are from the valence-band top, and states are counted down to −12 eV, or −17 for Cr 3d, Hf 5d and S 3p. A shell may have gaps between its marks, so its centre is a mean and needn't be a level. Weight in a distant band can pull a mark far out, and the centre too.", "The remaining notes are on the crystal's structure and ground state.", "The crystal's relaxation began in space group I2_12_12_1 with 14 atoms in the primitive cell, and ended within 0.03 Å of the higher symmetry of space group Imma.", "Learned potentials relaxed some other structures of this formula and put them higher, and DFT didn't calculate them, so one may still be lower.", "Without a U, the gap in r²SCAN of a compound with moments on an open d shell can be several times too narrow."]}, "run_times": {"this_property": ["Our DFT code, r²SCAN single point with density of states (28 atoms, 48 k-points, 384-point k-mesh for the density of states, spin-polarised): 99 s on 16 vCPUs (AMD EPYC)."]}}